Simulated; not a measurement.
{"formula": "Al2O3", "space_group": "R-3c", "property": "phonon spectrum", "method": {"name": "harmonic phonons by finite displacements in r²SCAN", "program": "The DFT code for the forces and phonopy 4.13 for the interpolation, with our own scripts for the force constants and sums", "known_error": "In our tests of r²SCAN on insulators without moments, the highest optical frequency at Γ, without any longitudinal shift, was typically 1.3% from the measured one (91 crystals) and the entropy at 298 K 1.2% (62), with nine in ten within about 6 and 4%, but one soft polar mode was 30% too low."}, "notes": ["The force constants are from frozen waves at 8 distinct wavevectors, on a superlattice that is at least 13 Å across.", "The LO–TO splitting is from Born charges and ε∞ found by perturbation theory with r²SCAN.", "The optical frequencies at Γ are without the shift of the longitudinal modes.", "The sums over the modes are given whether or not the crystal survives to each temperature, and leave out anharmonicity and thermal expansion.", "An instability between the calculated wavevectors could be missed, as could a weak one to a uniform strain.", "The Debye temperature is that of a Debye spectrum with the same mean frequency, and can lie far from the usual one, which rests on the sound waves.", "The dispersion's lines are in the reciprocal axes of the conventional cell, and run from Γ up to the wave that doubles the primitive cell. A point with * is interpolated, which is least sure for the lowest branches, and can make a real mode imaginary. At ζ = 0 the longitudinal modes have their shift for that direction.", "Wavevectors q are in the reciprocal axes of the conventional cell.", "The remaining notes are on the crystal's structure and ground state.", "The gap in r²SCAN is typically 20 to 30% too narrow, by our tests."], "values": {"has_imaginary_modes": false, "highest_frequency_cm-1": 906, "optical_frequencies_at_gamma_cm-1": [306, 380, 380, 384, 384, 399, 418, 432, 432, 440, 440, 448, 448, 538, 570, 570, 578, 578, 582, 604, 635, 635, 645, 700, 751, 751, 758], "highest_longitudinal_frequency_at_gamma_cm-1": 906, "frequencies_at_zone_boundary_cm-1": {"q = (0, 1/2, 1)": [222, 262, 282, 308, 335, 350, 359, 366, 369, 386, 394, 436, 441, 450, 476, 482, 500, 541, 552, 564, 613, 626, 631, 662, 665, 714, 754, 767, 772, 816], "q = (0, 0, 3/2)": [224, 224, 224, 224, 328, 328, 399, 399, 426, 426, 426, 426, 512, 512, 512, 512, 538, 538, 538, 538, 540, 540, 671, 671, 698, 698, 698, 698, 840, 840], "q = (1/2, 0, 1/2)": [233, 233, 248, 248, 314, 314, 377, 377, 407, 407, 444, 444, 461, 461, 501, 501, 526, 526, 542, 542, 586, 586, 631, 631, 662, 662, 758, 758, 832, 832]}, "dispersion_cm-1": {"(ζ, 0, 0)": {"ζ = 0": [0, 0, 0, 306, 380, 380, 384, 387, 399, 418, 432, 432, 440, 448, 448, 482, 538, 570, 578, 578, 582, 604, 631, 635, 645, 700, 751, 751, 758, 906], "ζ = 3/4": [178, 214, 287, 300, 302, 317, 386, 387, 405, 411, 424, 441, 448, 463, 495, 506, 513, 536, 550, 562, 597, 610, 629, 651, 672, 679, 737, 746, 802, 846], "ζ = 3/2": [222, 262, 282, 308, 335, 350, 359, 366, 369, 386, 394, 436, 441, 450, 476, 482, 500, 541, 552, 564, 613, 626, 631, 662, 665, 714, 754, 767, 772, 816]}, "(ζ, ζ, 0)": {"ζ = 0": [0, 0, 0, 306, 380, 380, 384, 387, 399, 418, 432, 432, 440, 448, 448, 482, 538, 570, 578, 578, 582, 604, 631, 635, 645, 700, 751, 751, 758, 906], "ζ = 1/3*": [231, 258, 261, 272, 301, 326, 358, 382, 383, 410, 415, 448, 452, 482, 491, 499, 516, 535, 539, 542, 563, 611, 619, 662, 675, 682, 751, 769, 806, 826], "ζ = 1/2": [222, 262, 282, 308, 335, 350, 359, 366, 369, 386, 394, 436, 441, 450, 476, 482, 500, 541, 552, 564, 613, 626, 631, 662, 665, 714, 754, 767, 772, 816]}, "(0, 0, ζ)": {"ζ = 0": [0, 0, 0, 306, 380, 380, 384, 384, 418, 432, 432, 440, 440, 448, 448, 510, 538, 570, 570, 578, 578, 604, 635, 635, 645, 700, 751, 751, 758, 877], "ζ = 3/4*": [116, 116, 210, 311, 316, 316, 395, 403, 403, 431, 431, 476, 476, 481, 481, 499, 513, 559, 559, 565, 565, 587, 652, 652, 655, 681, 737, 737, 793, 867], "ζ = 3/2": [224, 224, 224, 224, 328, 328, 399, 399, 426, 426, 426, 426, 512, 512, 512, 512, 538, 538, 538, 538, 540, 540, 671, 671, 698, 698, 698, 698, 840, 840]}}, "density_of_states": {"bin_width_cm-1": 50, "percent_of_modes": [0, 0, 1, 2, 4, 6, 7, 10, 12, 10, 11, 9, 7, 8, 3, 6, 4, 1, 0]}, "mean_frequency_cm-1": 502, "mean_frequency_by_element_cm-1": {"Al": 437, "O": 545}, "debye_temperature_of_the_mean_frequency_K": 962, "widest_gap_cm-1": 0, "zero_point_energy_meV_per_atom": 93.3, "vibrational_free_energy_meV_per_atom": {"50 K": 93, "100 K": 93, "200 K": 90, "298 K": 83, "600 K": 28, "1000 K": -96}, "vibrational_entropy_J_per_K_mol_atoms": {"50 K": 0.1, "100 K": 0.9, "200 K": 5.0, "298 K": 10.2, "600 K": 23.6, "1000 K": 35.4}, "isochoric_heat_capacity_J_per_K_mol_atoms": {"50 K": 0.3, "100 K": 2.6, "200 K": 10.2, "298 K": 15.7, "600 K": 21.9, "1000 K": 23.8}, "isochoric_specific_heat_at_298_K_J_per_g_K": 0.768, "mean_on_site_force_constant_N_per_m": {"Al": 346, "O": 304}, "rms_displacement_along_one_axis_at_298_K_Å": {"Al": 0.053, "O": 0.057}, "rms_displacement_along_one_axis_at_0_K_Å": {"Al": 0.041, "O": 0.047}, "rms_displacement_by_axis_at_298_K_Å": {"Al": {"c": 0.054, "perpendicular to c": 0.053}, "O": {"c": 0.059, "perpendicular to c": 0.056}}}, "measured": ["The measured heat capacity is 15.8 J/(K·mol of atoms), at 298 K (quoted by the CRC Handbook of Chemistry and Physics, 2000).", "The measured standard entropy is 10.18 J/(K·mol of atoms), at 298 K (quoted by the CRC Handbook of Chemistry and Physics, 2000).", "The measured highest Raman-active phonon that isn't an LO mode is 751 cm⁻¹, by Raman spectroscopy, on a polycrystal (Kargar et al., arXiv:1803.08954, 2018).", "A measured heat capacity is at constant pressure, and so tends to lie above one at constant volume. It also includes any share of the spins and of the conduction electrons.", "A measured entropy includes any share of the spins and of the conduction electrons, and what expansion adds, which a value at a fixed volume leaves out.", "A measured frequency includes anharmonicity, which a harmonic one leaves out, and a mode that the measurement doesn't see can lie higher.", "Measured: Debye temperature 1030 K (corundum, 298 K, from elastic constants, from room-temperature elastic moduli).", "Measured: Debye temperature 1035 K (α-Al2O3 (trigonal), single crystal, 300 K, from elastic constants, from Hill average moduli, resonance).", "Measured: heat capacity 79.04 J/(mol K) (α).", "Measured: heat capacity 81 J/(mol K), or 16.2 J/(K·mol of atoms) (ceramic, high-density alumina).", "Measured: heat capacity 77 J/(mol K) (corundum, 293 K, 99% Al2O3).", "Measured: highest zone-centre phonon 751 cm⁻¹ (corundum, ceramic, Raman backscattering).", "Measured: standard entropy 50.92 J/(mol K) (alpha, 298.15 K).", "Measured: standard entropy 50.99 J/(mol K) (α (corundum), 298 K)."], "structure": {"cell": {"a": 4.759, "c": 12.995}, "sites": [["Al", "12c", 0, 0, 0.1481], ["O", "18e", 0.3064, 0, 0.25]], "relaxed_in": "r²SCAN", "starting_structure": "a measured one from the Crystallography Open Database"}, "ground_state": {"method": "r²SCAN", "program": "dft", "energy_above_hull_meV_per_atom": 0, "magnetic_order": "none"}, "notes_on_the_results": {"notes": ["The zone's boundary is listed only where a wave doubles the cell. The softest mode there has 65% of its kinetic energy on Al and 35% on O.", "The spectrum has no gap wider than 6 cm⁻¹."]}, "run_times": {"this_property": ["r²SCAN single point, 26 runs: from 5 s (10 atoms, 128 k-points) to 33 s (20 atoms, 64 k-points) on 4 vCPUs, summing to 9.2 min.", "r²SCAN single point, 32 runs (40 atoms, 32 k-points): 8 to 20 s each on 16 vCPUs, summing to 6.9 min.", "r²SCAN DFPT permittivity and Born charges with their ground state (10 atoms, 100 k-points, 144-point k-mesh for the field's response in a reduced basis): 3.5 min on 4 vCPUs (Intel Xeon).", "phonopy, phonon spectrum and thermal properties from given force constants (10 atoms): 5 s on 4 vCPUs (AMD EPYC).", "phonopy, phonon density of states from given force constants (10 atoms): 4 s on 4 vCPUs (AMD EPYC).", "phonopy, phonon dispersion from given force constants (10 atoms): 2 s on 4 vCPUs (AMD EPYC).", "Together these used 2.7 vCPU-hours."]}}